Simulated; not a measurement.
{"title": "Cl₂ breaking the Si–Si back bond of (*Si)₂(*SiCl)SiCl, on Si(100)-(2×1), with one Cl on each dimer atom", "sort": "cleavage of a back bond", "process": "chemical etching, by neutral molecules or atoms in a vacuum, with no ions, light or solvent", "equation": "(*Si)₂(*SiCl)SiCl + Cl₂(g) → (*Si)(*SiCl)SiCl₂ + *SiCl", "notation": "A star marks an atom that is bound to the rest of the solid, a dot a dangling bond, and (g) one molecule or atom in the gas.", "surface": "Si(100)-(2×1), with one Cl on each dimer atom.", "molecules": ["Cl₂, chlorine"], "series": [{"series": "A molecule breaks one of a surface atom's bonds (the proton's relay: none; the surface: Si(100)-(2×1), with one Cl on each dimer atom; the site: 1; the bond: to *Si (a back bond); the atom's end groups: Cl; the atom's bonds to the solid: 3)", "what_changes": "the etchant", "here": "Cl₂"}, {"series": "A molecule breaks one of a surface atom's bonds (the etchant: Cl₂; the proton's relay: none; the surface: Si(100)-(2×1), with one Cl on each dimer atom; the site: 1; the atom's end groups: Cl; the atom's bonds to the solid: 3; the kind of bond: one to the solid)", "what_changes": "the bond", "here": "to *Si (a back bond)"}, {"series": "A molecule breaks one of a surface atom's bonds (the etchant: Cl₂; the proton's relay: none; the surface: Si(100)-(2×1), with one Cl on each dimer atom; the site: 1; the bond: to *Si (a back bond); the atom's end groups: Cl; the atom's bonds to the solid: 3)", "what_changes": "the reacting element", "here": "Si"}, {"series": "A molecule breaks one of a surface atom's bonds (the etchant: Cl₂; the proton's relay: none; the surface: Si(100)-(2×1), with one Cl on each dimer atom; the site: 1; the atom's end groups: Cl; the atom's bonds to the solid: 3; the kind of bond: one to the solid)", "what_changes": "the atom's replaced neighbours, and where an atom has unlike bonds the one that breaks", "here": "none, bond to *Si (a back bond)"}, {"series": "A molecule breaks one of a surface atom's bonds (the etchant: Cl₂; the proton's relay: none; the surface: Si(100)-(2×1), with one Cl on each dimer atom; the site: 1; the bond: to *Si (a back bond); the atom's end groups: Cl; the atom's bonds to the solid: 3)", "what_changes": "the O atoms in its back bonds", "here": "0"}, {"series": "A molecule breaks one of a surface atom's bonds (the etchant: Cl₂; the proton's relay: none; the surface: Si(100)-(2×1), with one Cl on each dimer atom; the site: 1; the bond: to *Si (a back bond); the atom's end groups: Cl; the atom's bonds to the solid: 3)", "what_changes": "the dopant", "here": "none"}, {"series": "A molecule breaks one of a surface atom's bonds (the etchant: Cl₂; the proton's relay: none; the surface: Si(100)-(2×1), with one Cl on each dimer atom; the site: 1; the bond: to *Si (a back bond); the atom's end groups: Cl; the atom's bonds to the solid: 3)", "what_changes": "the strain, in %", "here": "0"}, {"series": "A molecule breaks one of a surface atom's bonds (the etchant: Cl₂; the proton's relay: none; the atom's end groups: Cl; the atom's bonds to the solid: 3; the kind of bond: one to the solid)", "what_changes": "the surface and its site, and where an atom has unlike bonds the one that breaks", "here": "Si(100)-(2×1), with one Cl on each dimer atom; site 1; (*Si)₂(*SiCl)SiCl; bond to *Si (a back bond)"}, {"series": "A molecule breaks one of a surface atom's bonds (the etchant: Cl₂; the proton's relay: none; the surface: Si(100)-(2×1), with one Cl on each dimer atom; the site: 1; the atom's end groups at first: Cl; the kind of bond: one to the solid; the earlier steps' gas: Cl₂)", "what_changes": "the number of earlier steps on that atom, and where an atom has unlike bonds the one that breaks", "here": "0, (*Si)₂(*SiCl)SiCl, bond to *Si (a back bond)"}, {"series": "A molecule breaks one of a surface atom's bonds (the etchant: X₂; the proton's relay: none; the surface: Si(100)-(2×1), with one X on each dimer atom; the site: 1; the bond: to *Si (a back bond); the atom's end groups: X; the atom's bonds to the solid: 3)", "what_changes": "the halogen X", "here": "Cl"}], "method": {"slab": "The slab was cut from the bulk crystal, with 7 atomic layers and an H-capped back. The lowest 2 layers and their H are held. For this record DFT relaxed all but the 32 held atoms of the slab's 80 (Si₅₆H₁₆Cl₈), in a periodic cell of 10.87 by 10.87 Å at 90° (1.18 nm²) that is 27.5 Å high.", "dft": "Plane-wave PAW DFT, with a cutoff of 510 eV (around which the plane waves fade out), a 2×2 mesh of k-points shifted from Γ by 0.5 and 0.5 of a step, Gaussian smearing of 0.01 eV and a dipole correction. Each gas is one molecule in a box, at the same cutoff. Structures were converged on r²SCAN+rVV10's own forces, to 0.03 eV/Å unless a doubt says otherwise, by our optimiser, in which a learned potential only chooses the next point. Each energy is then a single point with a search for lower electronic states, magnetic ones included. The values in HSE06-D3(BJ), rev-vdW-DF2, RPBE and ωB97M-V are such single points on r²SCAN+rVV10's structures, and not those methods' own minima or saddles. RPBE has no dispersion term, so can put a state that dispersion binds, as it does a large adsorbed molecule, far too high.", "search": "Paths were searched with the potential PET-MAD (PET-MAD-S 1.6, learned from r²SCAN without spin), with D3(BJ) added. From 2 choices of reacting atoms it relaxed 150 poses with the bonds half made, tried to climb from 25 of them to saddles, and drove the bonds from 10 other starts, and found 8 paths, repeats included. 3 of the lowest paths were then tried in DFT. A path, or another reaction altogether, may exist. Beside those counts, a second search from 37 new starts, with another learned potential, offered DFT no further path. Paths that begin after some other reaction were refused. That was so for 16 of the first search's tries, so another reaction may come first. Products with no other broken bond were also sought from every side of the bond. DFT also relaxed an adsorbed form that an earlier search had met on this surface, for this step or another. That gave the adsorbed complex. A further try sought open lines along which to lead the etchant to the bond, but none looked promising in PET-MAD, so DFT followed none.", "zero_point_terms": "They are harmonic, from the vibrations of 10 atoms at and around the reacting bonds, with all the others held.", "warnings": "The optimiser's points go through the program's interface for dynamics, which can warn of a trajectory's energy whenever the search jumps to an unrelated structure. A real change of electronic state at a given structure shows against its single point, and is then listed as a doubt."}, "known_errors": ["Where 17 saddles from the same search were set against experiments, mostly for small molecules on silicon and metals, r²SCAN+rVV10's energy from the gas was off by 0.38 eV on average (70% of their mean size), and too low in 16. Against seven measured activation energies of eliminations from silanes, halodisilanes and germanes in the gas, r²SCAN+rVV10 with zero-point terms was off by 0.18 eV on average (8%), and missed our mark on the changes between like reactions (0.28 eV off, or about 100% of their mean size). On those molecules ωB97M-V (7%) and CCSD(T) (5%) met our marks. The highest step of one atom's removal didn't predict the measured activation energies of eight whole etches of Si and SiO₂, and missed our mark. Three of those, all by halogens or their atoms, had a stage for which no path to a stable product was found, and the other five were off by 0.8 eV on average (about 80%).", "In a random 44 steps with a whole barrier, a harder search from another seed moved that by a mean 0.04 eV (3%), and lowered no highest saddle by over 0.05 eV, but in two it found only a barrier 0.3 or 0.5 eV (5 or 48%) higher. Of eight with a partial or stray path, it lowered one by 1.05 eV (75% of those barriers' mean). Of 11 with no barrier, it gave a saddle in one. ", "Energies are electronic ones, extrapolated to no smearing, with no zero-point, thermal or entropy terms and no spin–orbit coupling. They hold for this slab and coverage, and the slab's size wasn't varied for this case."], "doubts": ["In this step both of the molecule's halves form new bonds. A step in which one atom is taken and the rest escapes as a radical wasn't searched, and may be easier."], "reacting_bonds": {"mechanism_searched": "The reacting Si atom gains Cl, and the Si atom from which it parts gains Cl.", "where_the_product's_search_began": "directly", "bonds_to_form": ["Si49–Cl81", "Si41–Cl82"], "bonds_to_break": ["Cl81–Cl82", "Si49–Si41"]}, "outcome": "No path for this step was found, so the barrier is unknown. The search ended thus: “The etchant had already reacted where the path began.” The product is the lowest that a separate search with the potential found, relaxed by DFT.", "values": [{"quantity": "barrier", "definition": "No path was found.", "eV": null}, {"quantity": "adsorption energy", "definition": "The energy of the adsorbed complex less that of the reactants apart. It's negative where the gas binds, before it reacts. Only places near the reacting sites were searched.", "eV": {"r²SCAN+rVV10": -0.18, "HSE06-D3(BJ)": -0.19, "rev-vdW-DF2": -0.16, "RPBE": 0.12, "ωB97M-V": -0.17}, "agreement": "The slab's 4 methods with dispersion agree on the sign, and span 0.03 eV, or 17% of r²SCAN+rVV10's value. RPBE, without dispersion, has the opposite sign to r²SCAN+rVV10.", "zero_point_term_to_add_eV": {"r²SCAN+rVV10": 0.01}}, {"quantity": "reaction energy", "definition": "The energy of the surface after the step less that of the reactants apart. It's negative where the step releases energy.", "eV": {"r²SCAN+rVV10": -1.58, "HSE06-D3(BJ)": -1.46, "rev-vdW-DF2": -1.42, "RPBE": -0.05, "ωB97M-V": -1.74}, "agreement": "The slab's 4 methods with dispersion agree on the sign, and span 0.32 eV, or 20% of r²SCAN+rVV10's value. RPBE, without dispersion, has the same sign as r²SCAN+rVV10.", "zero_point_term_to_add_eV": {"r²SCAN+rVV10": 0.04}}], "states": {"about": "All of these are r²SCAN+rVV10's, unless a key names another method. An atom's number is its place in the cell, and a bonded neighbour is any atom within about 1.3 times the sum of the covalent radii, which at a saddle can be a mere contact. Energies count from the surface before the step, with any arriving gas far away. Bader's charges are left out where their basins were doubtful, and on a slab with covalent bonds between like atoms, where their signs can mislead. Löwdin's are on another scale, and are too positive by the electrons that their orbitals miss, as their mean shows. A slab's gap and edges are those of the whole thin slab at its k-points, surface states and underside included, so they aren't the material's own. Those points omit Γ, so they can overstate even the slab's gap, and serve only to compare states. Where a molecule has no bound empty level, its LUMO is a state of its box. The dipole is the whole cell's, and is positive where its positive end is on top.", "in_order": [{"state": "the surface before the step", "is": "a minimum", "lengths_Å": {"Si49–Si41": 2.36}, "bonded_neighbours_Å": {"Si41": "Si37 2.35, Si49 2.36, Si50 2.36, Si34 2.37", "Si49": "Cl73 2.06, Si48 2.36, Si41 2.36, Si52 2.42"}, "loewdin_charges_e": {"Si41": -0.01, "Si49": 0.37, "mean of all atoms": 0.04}, "gap_eV": {"r²SCAN+rVV10": 1.5, "HSE06-D3(BJ)": 1.95}, "band_edges_from_the_vacuum_eV": {"r²SCAN+rVV10": {"highest_filled": -6.22, "lowest_empty": -4.71}, "HSE06-D3(BJ)": {"highest_filled": -6.55, "lowest_empty": -4.6}}, "dipole_e_Å": -0.66}, {"state": "the arriving gas", "is": "a molecule of Cl₂", "lengths_Å": {"Cl81–Cl82": 1.99}, "bonded_neighbours_Å": {"Cl81": "Cl82 1.99", "Cl82": "Cl81 1.99"}, "loewdin_charges_e": {"Cl81": 0.05, "Cl82": 0.05, "mean of all atoms": 0.05}, "homo_lumo_gap_eV": {"r²SCAN+rVV10": 3.47, "HSE06-D3(BJ)": 4.75}}, {"state": "the adsorbed complex", "is": "a minimum off the path, the lowest that was found with the gas whole, which may lie at another site", "energy_eV": -0.18, "lengths_Å": {"Cl81–Cl82": 2.0, "Cl81–Cl76": 3.2, "Cl81–Cl73": 3.59}, "bonded_neighbours_Å": {"Cl73": "Si49 2.06", "Cl76": "Si52 2.07", "Cl81": "Cl82 2.00", "Cl82": "Cl81 2.00"}, "loewdin_charges_e": {"Cl73": -0.19, "Cl76": -0.19, "Cl81": 0.04, "Cl82": 0.03, "mean of all atoms": 0.04}, "gap_eV": {"r²SCAN+rVV10": 1.5, "HSE06-D3(BJ)": 1.95}, "dipole_e_Å": -0.71}, {"state": "the surface after the step", "is": "a minimum", "energy_eV": -1.58, "lengths_Å": {"Si49–Cl81": 2.08, "Si41–Cl82": 2.12, "Cl81–Cl82": 3.05, "Si49–Si41": 3.8}, "bonded_neighbours_Å": {"Si41": "Cl82 2.12, Si34 2.33, Si50 2.36, Si37 2.41", "Si49": "Cl73 2.06, Cl81 2.08, Si52 2.33, Si48 2.53", "Cl81": "Si49 2.08", "Cl82": "Si41 2.12"}, "loewdin_charges_e": {"Si41": 0.29, "Si49": 0.62, "Cl81": -0.19, "Cl82": -0.18, "mean of all atoms": 0.04}, "gap_eV": {"r²SCAN+rVV10": 1.6, "HSE06-D3(BJ)": 2.05}, "band_edges_from_the_vacuum_eV": {"r²SCAN+rVV10": {"highest_filled": -6.24, "lowest_empty": -4.64}, "HSE06-D3(BJ)": {"highest_filled": -6.57, "lowest_empty": -4.52}}, "dipole_e_Å": -0.66}]}, "structures": {"about": "Positions in Å of the reacting groups and the atoms that hold them, with the vacuum along +z. The minima and saddles are r²SCAN+rVV10's. The slab is periodic in its plane, so two bonded atoms may be printed a cell apart.", "the surface before the step": "Si34 2.72 8.15 12.47; Si37 5.44 5.44 12.24; Si41 4.14 6.73 13.73; Si48 1.42 4.01 13.72; Si49 3.22 4.93 14.94; Si50 5.94 7.65 14.94; Si52 4.93 3.22 14.94; Cl73 2.73 5.43 16.87", "the surface after the step": "Si34 2.74 8.30 12.28; Si37 5.29 5.42 12.38; Si41 4.11 7.06 13.70; Si48 1.58 3.93 13.99; Si49 3.36 3.98 15.79; Si50 5.99 7.75 14.95; Si52 5.18 2.78 14.96; Cl73 2.62 2.88 17.36; Cl81 4.40 5.42 16.87; Cl82 2.46 6.87 15.01"}, "run_times": ["search for the step's paths with the learned potential PET-MAD and D3(BJ), 2 runs (82 atoms): 3,244 to 3,787 s each on 16 vCPUs (AMD EPYC).", "starts for a second search with the learned potential PET-MAD and D3(BJ), 2 runs (82 atoms): 211 to 279 s each on 8 vCPUs (AMD EPYC).", "searches for saddles and their ends with a learned potential, and not DFT, 2 runs (82 atoms): 28 to 191 s each on one shared H100.", "r²SCAN+rVV10 relaxation, with the learned potential PET-MAD choosing the steps, 8 runs (80 to 82 atoms): 25 to 72 s each on 16 vCPUs (AMD EPYC, AMD EPYC 9755).", "r²SCAN+rVV10 single point, with a search for lower electronic states, 11 runs (80 to 82 atoms): 42 to 146 s each on 16 vCPUs (AMD EPYC, AMD EPYC 9755, Intel Xeon).", "r²SCAN+rVV10 relaxation of a molecule in the DFT code, with the learned potential PET-MAD choosing the steps (2 atoms): 10 s on 8 vCPUs (AMD EPYC).", "r²SCAN+rVV10 single point of a molecule in the DFT code, with a search for lower electronic states (2 atoms): 13 s on 8 vCPUs (AMD EPYC).", "r²SCAN+rVV10 search for saddles and their ends in the DFT code, with the learned potential PET-MAD choosing the steps, 2 runs (82 atoms): 938 to 3,861 s each on 16 vCPUs (AMD EPYC).", "search for the lowest product with the learned potential PET-MAD and D3(BJ) (82 atoms): 174 s on 16 vCPUs (AMD EPYC).", "rev-vdW-DF2 single point of a molecule in the DFT code, with a search for lower electronic states (2 atoms): 9 s on 8 vCPUs (AMD EPYC).", "RPBE single point of a molecule in the DFT code, with a search for lower electronic states (2 atoms): 5 s on 8 vCPUs (AMD EPYC).", "HSE06-D3(BJ) single point of a molecule in the DFT code, with a search for lower electronic states (2 atoms): 9 s on 8 vCPUs (AMD EPYC).", "ωB97M-V single point of a molecule in the DFT code, with a search for lower electronic states (2 atoms): 19 s on 8 vCPUs (AMD EPYC).", "rev-vdW-DF2 single point, with a search for lower electronic states, 3 runs (80 to 82 atoms): 40 to 58 s each on 16 vCPUs (AMD EPYC, Intel Xeon 6975P-C).", "RPBE single point, with a search for lower electronic states, 3 runs (80 to 82 atoms): 25 to 60 s each on 16 vCPUs (AMD EPYC, AMD EPYC 9755).", "HSE06-D3(BJ) single point, with a search for lower electronic states, 2 runs (80 to 82 atoms): 18 to 20 s each on one H100.", "ωB97M-V single point, with a search for lower electronic states, 2 runs (80 to 82 atoms): 33 to 41 s each on one H200.", "HSE06-D3(BJ) single point, with a search for lower electronic states (82 atoms): 14 s on one H200.", "r²SCAN+rVV10 force constants by finite differences in the DFT code, 7 runs (80 to 82 atoms): 240 to 571 s each on 16 vCPUs (AMD EPYC, Intel Xeon 6975P-C).", "r²SCAN+rVV10 force constants by finite differences in the DFT code (2 atoms): 23 s on 8 vCPUs (AMD EPYC).", "ωB97M-V single point, with a search for lower electronic states (82 atoms): 36 s on one H100.", "single points on a second search's paths with the learned potential PET-MAD and D3(BJ) (82 atoms): 40 s on 4 vCPUs (AMD EPYC).", "rev-vdW-DF2 single points on 3 structures in the DFT code, with a search for lower electronic states (82 atoms): 207 s on 16 vCPUs (AMD EPYC).", "RPBE single points on 3 structures in the DFT code, with a search for lower electronic states (82 atoms): 164 s on 16 vCPUs (AMD EPYC).", "HSE06-D3(BJ) single points on 3 structures in the DFT code, with a search for lower electronic states (82 atoms): 40 s on one H200.", "single points of a molecule or a capped cluster in HSE06-D3(BJ), ωB97M-V, r²SCAN+rVV10, in a triple-zeta basis, in the DFT code, 5 runs (2 to 25 atoms): 3 to 72 s each on 8 vCPUs (AMD EPYC).", "search for open lines to the bond with the learned potential PET-MAD and D3(BJ) (82 atoms): 415 s on 16 vCPUs (AMD EPYC).", "search for an intact product with the learned potential PET-MAD and D3(BJ) (82 atoms): 355 s on 16 vCPUs (AMD EPYC)."]}